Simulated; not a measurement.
{"material": "amorphous B₀.₇Sc₀.₃O₁.₅ on AlGaAs₂", "family": "amorphous insulators on silicon, germanium and other cubic channels", "design": {"channel": "AlGaAs2", "host": "B", "guest": "Sc", "share": 0.3, "nitrogen": 0}, "what": "one cell of amorphous B₀.₇Sc₀.₃O₁.₅", "formula": "Sc15B35O75", "method": "Quenched from the melt with the learned potential PET-MAD, which also gave the vibrations, and relaxed with its cell in r²SCAN (our DFT code). The gap with vibrations is from one snapshot, so its difference from the gap at rest is noisy. A gap is at Γ. It passes over one filled level for every 20 anions, and up to as many empty ones that are spread over fewer than ten atoms. The optical permittivity is from r²SCAN in VASP.", "check_against_measurements": {"summary": "This method failed its check, against internal photoemission from one group on 12 channels and photoemission from seven groups on silicon. Between channels, a change in the insulator's conduction edge over the channel's valence edge was 0.68 eV off (root mean square), where 0.5 was allowed and predicting no change gives 0.70. A change of insulator was 0.69 eV off for electrons, against 0.64, and 0.87 for holes, against 0.92. Without silica, both were about twice as far off as predicting no change. Against internal photoemission, the conduction edges of insulators other than silica lay 0.5 eV too low on silicon, on average, and 0.5 eV too high on germanium. Barriers for holes were 0.7 eV too high on average, and Al₂O₃'s and HfO₂'s on silicon 0.9 to 2.3 eV too high. Nine of the alloy channels weren't compared, SiGe among them. The channel's gap, which the barrier for electrons subtracts, is unchecked, as are the density, the permittivity and the bonds.", "properties": {}}, "caveats": ["By our own rule, a cell is partly crystallised if its cations' strongest Bragg peak is over half a perfect crystal's. Glassy ones have 0.15 to 0.4 of it, and some lie between.", "The hybrid's gaps of these glasses can miss those of real films by about 2 eV either way. Silica's is 9.9 eV against a measured 8.9 (Afanas'ev and Stesmans, 2000)."], "quench_ps": 14.4, "partly_crystallised": false, "density_g_cm3": 2.259, "optical_permittivity_zz": 2.59, "gap_ev": {"r2scan": 4.815, "hse06": 6.25, "dielectric_dependent_pbe0": 8.389, "dielectric_dependent_pbe0_with_vibrations": 8.237}, "cations": {"B": {"anions_around": 3.0, "median_bond_angstrom": 1.37}, "Sc": {"anions_around": 6.333, "median_bond_angstrom": 2.159}}, "largest_force_left_ev_angstrom": 0.04, "structure_from_learned_potential": {"lattice_angstrom": [[11.946, 0.0, 0.0], [0.0, 11.946, 0.0], [0.0, 0.0, 11.946]], "sites_fractional": [["O", 0.7525, 0.9048, 0.9637], ["O", 0.1236, 0.2897, 0.8458], ["O", 0.2687, 0.3994, 0.9418], ["O", 0.4663, 0.2661, 0.3194], ["B", 0.6451, 0.1737, 0.1724], ["O", 0.4154, 0.9613, 0.9408], ["B", 0.1543, 0.0604, 0.7783], ["O", 0.8936, 0.5402, 0.4086], ["B", 0.3564, 0.8772, 0.2587], ["O", 0.5755, 0.6807, 0.2843], ["O", 0.6254, 0.5497, 0.4314], ["O", 0.2443, 0.8562, 0.2938], ["B", 0.173, 0.9303, 0.3416], ["O", 0.4632, 0.5327, 0.8563], ["B", 0.8345, 0.9835, 0.9891], ["O", 0.0322, 0.2517, 0.5388], ["B", 0.3557, 0.5561, 0.4457], ["B", 0.0028, 0.5476, 0.4201], ["B", 0.9655, 0.1921, 0.6046], ["B", 0.1188, 0.5849, 0.2482], ["Sc", 0.1608, 0.3548, 0.5143], ["Sc", 0.7763, 0.3312, 0.731], ["Sc", 0.6877, 0.199, 0.9421], ["B", 0.161, 0.3582, 0.9346], ["O", 0.9497, 0.7948, 0.1841], ["B", 0.5963, 0.8824, 0.1261], ["Sc", 0.9469, 0.0291, 0.3857], ["O", 0.7277, 0.161, 0.1003], ["B", 0.7171, 0.7996, 0.9878], ["O", 0.9071, 0.9587, 0.0749], ["O", 0.5706, 0.0497, 0.6697], ["B", 0.53, 0.0596, 0.5638], ["O", 0.5507, 0.3263, 0.9074], ["O", 0.0123, 0.7498, 0.0013], ["Sc", 0.4719, 0.6782, 0.1039], ["O", 0.3228, 0.6719, 0.7151], ["B", 0.5162, 0.3174, 0.798], ["B", 0.2796, 0.6517, 0.6153], ["O", 0.823, 0.9603, 0.4846], ["O", 0.2144, 0.043, 0.3572], ["O", 0.5656, 0.5484, 0.0214], ["O", 0.0722, 0.6033, 0.3484], ["B", 0.0882, 0.7255, 0.9181], ["B", 0.5915, 0.3272, 0.6075], ["O", 0.8259, 0.163, 0.3794], ["O", 0.4376, 0.5647, 0.3629], ["O", 0.2099, 0.1525, 0.7259], ["O", 0.2084, 0.9601, 0.765], ["O", 0.7453, 0.3417, 0.3482], ["O", 0.8516, 0.5981, 0.8099], ["O", 0.9865, 0.6071, 0.6765], ["B", 0.9009, 0.9005, 0.1739], ["Sc", 0.3785, 0.1115, 0.3719], ["O", 0.0598, 0.0752, 0.833], ["O", 0.2591, 0.1967, 0.2512], ["O", 0.4176, 0.0718, 0.5425], ["O", 0.446, 0.759, 0.9492], ["O", 0.4008, 0.8014, 0.186], ["O", 0.0668, 0.9169, 0.3696], ["Sc", 0.6984, 0.9771, 0.3632], ["O", 0.565, 0.0897, 0.9266], ["Sc", 0.3339, 0.6461, 0.8737], ["B", 0.1781, 0.1364, 0.2987], ["Sc", 0.3582, 0.218, 0.6184], ["O", 0.5513, 0.9747, 0.0859], ["Sc", 0.624, 0.2334, 0.4088], ["O", 0.7643, 0.7078, 0.9432], ["O", 0.4109, 0.969, 0.2986], ["B", 0.8852, 0.5604, 0.7066], ["O", 0.1578, 0.6352, 0.9213], ["O", 0.4237, 0.2683, 0.7622], ["O", 0.6288, 0.7876, 0.0635], ["O", 0.2011, 0.5108, 0.223], ["O", 0.5074, 0.2845, 0.5468], ["O", 0.8395, 0.0794, 0.9288], ["O", 0.8194, 0.3057, 0.8854], ["Sc", 0.4329, 0.4242, 0.9959], ["O", 0.6465, 0.8215, 0.4166], ["B", 0.6771, 0.085, 0.7005], ["B", 0.1844, 0.2641, 0.7498], ["B", 0.6154, 0.7853, 0.3178], ["B", 0.0376, 0.2768, 0.3115], ["O", 0.8526, 0.9492, 0.2656], ["O", 0.6571, 0.5745, 0.8402], ["O", 0.5625, 0.255, 0.1416], ["B", 0.4791, 0.295, 0.2071], ["B", 0.1915, 0.867, 0.8273], ["O", 0.0803, 0.6425, 0.1508], ["B", 0.3859, 0.8544, 0.9298], ["O", 0.9319, 0.312, 0.2943], ["O", 0.0872, 0.3907, 0.0118], ["B", 0.0118, 0.731, 0.1134], ["O", 0.1641, 0.6483, 0.6032], ["O", 0.8262, 0.4836, 0.646], ["O", 0.4035, 0.3698, 0.1642], ["B", 0.756, 0.6251, 0.8652], ["Sc", 0.1857, 0.524, 0.0519], ["O", 0.0958, 0.8072, 0.8353], ["B", 0.0702, 0.5881, 0.603], ["O", 0.2209, 0.3381, 0.6736], ["O", 0.6029, 0.0745, 0.475], ["Sc", 0.9483, 0.1938, 0.8688], ["O", 0.2876, 0.4653, 0.4435], ["O", 0.2799, 0.825, 0.8905], ["Sc", 0.7613, 0.4704, 0.4719], ["O", 0.1189, 0.3482, 0.3418], ["B", 0.5646, 0.5556, 0.9061], ["O", 0.0634, 0.1606, 0.2999], ["O", 0.3482, 0.6389, 0.5229], ["O", 0.0553, 0.5052, 0.52], ["B", 0.8397, 0.0206, 0.5787], ["O", 0.6333, 0.1222, 0.2741], ["O", 0.5911, 0.3673, 0.716], ["B", 0.5141, 0.0099, 0.98], ["B", 0.8346, 0.268, 0.338], ["O", 0.6906, 0.18, 0.7588], ["O", 0.6255, 0.8728, 0.2366], ["O", 0.7704, 0.0258, 0.6668], ["Sc", 0.2899, 0.3636, 0.3038], ["O", 0.2846, 0.2456, 0.4667], ["O", 0.3472, 0.5788, 0.0453], ["O", 0.6967, 0.3241, 0.5579], ["O", 0.9185, 0.2326, 0.7018], ["O", 0.9414, 0.0811, 0.5704], ["B", 0.5485, 0.5977, 0.3666]]}, "structure_after_r2scan": {"lattice_angstrom": [[12.038, 0.236, -0.14], [0.236, 11.192, 0.053], [-0.14, 0.053, 12.294]], "sites_fractional": [["O", 0.7794, 0.9114, 0.0103], ["O", 0.1292, 0.3116, 0.8317], ["O", 0.2825, 0.4042, 0.9305], ["O", 0.4517, 0.2674, 0.3178], ["B", 0.6373, 0.1931, 0.1672], ["O", 0.4229, 0.9661, 0.9247], ["B", 0.1623, 0.0632, 0.7727], ["O", 0.8765, 0.5591, 0.4133], ["B", 0.3515, 0.8654, 0.2513], ["O", 0.5638, 0.6884, 0.2817], ["O", 0.6043, 0.5514, 0.4322], ["O", 0.2447, 0.8349, 0.2876], ["B", 0.1743, 0.9048, 0.3465], ["O", 0.4749, 0.5191, 0.8651], ["B", 0.8625, 0.9939, 0.0139], ["O", 0.0337, 0.2496, 0.5458], ["B", 0.3416, 0.57, 0.448], ["B", 0.9857, 0.5607, 0.4134], ["B", 0.9705, 0.1857, 0.6098], ["B", 0.1062, 0.5817, 0.2427], ["Sc", 0.155, 0.3606, 0.5126], ["Sc", 0.7754, 0.3331, 0.7254], ["Sc", 0.7027, 0.1853, 0.9292], ["B", 0.1768, 0.3615, 0.9261], ["O", 0.9399, 0.786, 0.1751], ["B", 0.5967, 0.8971, 0.1245], ["Sc", 0.9542, 0.0123, 0.3996], ["O", 0.7114, 0.1788, 0.0906], ["B", 0.7295, 0.8062, 0.0038], ["O", 0.9343, 0.9851, 0.1019], ["O", 0.5907, 0.035, 0.654], ["B", 0.5376, 0.0533, 0.557], ["O", 0.5576, 0.3042, 0.9021], ["O", 0.0131, 0.7603, 0.9969], ["Sc", 0.4809, 0.679, 0.0959], ["O", 0.3097, 0.653, 0.7208], ["B", 0.5189, 0.308, 0.7955], ["B", 0.2662, 0.6535, 0.6208], ["O", 0.8297, 0.9436, 0.4895], ["O", 0.2117, 0.0217, 0.3775], ["O", 0.5784, 0.5332, 0.0251], ["O", 0.0448, 0.603, 0.3293], ["B", 0.0924, 0.7275, 0.9218], ["B", 0.5841, 0.3332, 0.6088], ["O", 0.8242, 0.1534, 0.3901], ["O", 0.4183, 0.5906, 0.3669], ["O", 0.2106, 0.1596, 0.7177], ["O", 0.2101, 0.9538, 0.7491], ["O", 0.7395, 0.3472, 0.3576], ["O", 0.8455, 0.6203, 0.7977], ["O", 0.969, 0.6315, 0.6601], ["B", 0.9092, 0.9053, 0.1839], ["Sc", 0.3745, 0.0974, 0.3824], ["O", 0.0794, 0.0809, 0.8399], ["O", 0.2486, 0.1803, 0.2643], ["O", 0.4236, 0.0608, 0.5468], ["O", 0.4534, 0.7509, 0.9404], ["O", 0.3928, 0.8043, 0.1658], ["O", 0.07, 0.8861, 0.3715], ["Sc", 0.709, 0.9881, 0.3601], ["O", 0.6003, 0.0502, 0.9047], ["Sc", 0.3348, 0.6278, 0.8751], ["B", 0.1724, 0.1199, 0.3156], ["Sc", 0.3593, 0.2167, 0.6181], ["O", 0.5419, 0.9904, 0.0791], ["Sc", 0.6078, 0.2516, 0.4077], ["O", 0.7694, 0.713, 0.9468], ["O", 0.4067, 0.953, 0.303], ["B", 0.8744, 0.5802, 0.6966], ["O", 0.1637, 0.6312, 0.9335], ["O", 0.4275, 0.2579, 0.7595], ["O", 0.6327, 0.7965, 0.0641], ["O", 0.1964, 0.507, 0.2301], ["O", 0.4981, 0.2958, 0.5478], ["O", 0.8637, 0.0845, 0.9402], ["O", 0.8217, 0.3124, 0.8756], ["Sc", 0.4486, 0.4057, 0.0041], ["O", 0.6469, 0.8278, 0.4087], ["B", 0.6929, 0.0685, 0.6944], ["B", 0.1875, 0.28, 0.7399], ["B", 0.6106, 0.7956, 0.3124], ["B", 0.028, 0.2711, 0.321], ["O", 0.8576, 0.9463, 0.2742], ["O", 0.6649, 0.5687, 0.8498], ["O", 0.5435, 0.2751, 0.1419], ["B", 0.4554, 0.2971, 0.208], ["B", 0.195, 0.8626, 0.8206], ["O", 0.0789, 0.6365, 0.1408], ["B", 0.3915, 0.8531, 0.9186], ["O", 0.9217, 0.3095, 0.3028], ["O", 0.111, 0.3755, 0.0119], ["B", 0.0083, 0.7298, 0.1036], ["O", 0.151, 0.6657, 0.6078], ["O", 0.8171, 0.4954, 0.642], ["O", 0.3684, 0.3613, 0.1618], ["B", 0.7577, 0.6323, 0.8654], ["Sc", 0.2036, 0.515, 0.0631], ["O", 0.0992, 0.807, 0.8352], ["B", 0.0563, 0.609, 0.595], ["O", 0.2247, 0.356, 0.6656], ["O", 0.5948, 0.0802, 0.4632], ["Sc", 0.9634, 0.2061, 0.8696], ["O", 0.2792, 0.4722, 0.4409], ["O", 0.284, 0.8238, 0.8871], ["Sc", 0.7505, 0.4844, 0.476], ["O", 0.1067, 0.3472, 0.348], ["B", 0.5754, 0.5448, 0.9133], ["O", 0.0578, 0.147, 0.3151], ["O", 0.3328, 0.6497, 0.5304], ["O", 0.0487, 0.5248, 0.5102], ["B", 0.8511, 0.0007, 0.5834], ["O", 0.6393, 0.1436, 0.2694], ["O", 0.5878, 0.3656, 0.7169], ["B", 0.5252, 0.0037, 0.9647], ["B", 0.8277, 0.2652, 0.3478], ["O", 0.7031, 0.1697, 0.7507], ["O", 0.6232, 0.8878, 0.233], ["O", 0.7881, 0.0005, 0.6723], ["Sc", 0.2757, 0.3589, 0.309], ["O", 0.2798, 0.2403, 0.4694], ["O", 0.3608, 0.5711, 0.0488], ["O", 0.6861, 0.3305, 0.5583], ["O", 0.9241, 0.2301, 0.703], ["O", 0.9495, 0.067, 0.5762], ["B", 0.5301, 0.6094, 0.3669]]}, "run_times": ["r²SCAN and HSE06 on the channel's crystal in our DFT code (8 atoms): 41 s on 16 vCPUs (AMD EPYC).", "melt, quench and vibrations of the glass with PET-MAD, 6 runs (125 atoms): 2,438 to 2,941 s each on 4 vCPUs (AMD EPYC).", "r²SCAN relaxation of the glass in our DFT code, 6 runs (125 atoms): 363 to 1,267 s each on 16 vCPUs (AMD EPYC, Intel Xeon).", "levels of the glass in our DFT code, once with HSE06 and twice with dielectric-dependent PBE0, 6 runs (125 atoms): 294 to 540 s each on 16 vCPUs (AMD EPYC).", "melt and quench of the insulator on the channel with PET-MAD, 10 runs (250 atoms): 692 to 1,489 s each on 16 vCPUs (AMD EPYC, Intel Xeon).", "r²SCAN relaxation of the stack in our DFT code, 10 runs (250 atoms): 233 to 626 s each on 16 vCPUs (AMD EPYC, Intel Xeon)."]}